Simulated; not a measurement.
{"formula": "KAgCeCl6", "space_group": "P-31c", "property": "electric field gradients and quadrupole couplings", "method": {"name": "r²SCAN+rVV10", "program": "dft", "known_error": "In our tests on 74 crystals, 83 quadrupole couplings of various elements lay typically 10% from the measured ones, and within 25% four times in five, though small ones can be far off."}, "notes": ["The gradients are for atoms at rest. Vzz is the tensor's principal value of largest size. A coupling is the size of eQVzz/h, for the isotope's tabulated quadrupole moment Q (Stone, IAEA, INDC(NDS)-0833, 2021).", "Spin–orbit coupling is left out, which can move the gradients at and beside Ce. In our tests it moved some heavy elements' by next to nothing, and Bi's in Bi₂Se₃ by over half.", "The remaining notes are on the crystal's structure and ground state.", "r²SCAN+rVV10 puts Cu's and Ag's filled d levels too high, so such a compound's gap is typically 1 to 2 eV too narrow, and can close."], "values": {"sites": {"K": {"Vzz_1e21_V_per_m2": -0.27, "asymmetry": 0.0, "isotope": "39K", "quadrupole_coupling_size_MHz": 0.392, "highest_NQR_line_MHz": 0.196}, "Ag": {"Vzz_1e21_V_per_m2": 0.9, "asymmetry": 0.0}, "Ce": {"Vzz_1e21_V_per_m2": null}, "Cl": {"Vzz_1e21_V_per_m2": -4.18, "asymmetry": 0.04, "Vzz_axis": "at 88° to its shortest bond (to Ce)", "isotope": "35Cl", "quadrupole_coupling_size_MHz": 8.26, "highest_NQR_line_MHz": 4.13}}}, "structure": {"cell": {"a": 6.838, "c": 13.43}, "sites": [["K", "2b", 0, 0, 0], ["Ag", "2c", "1/3", "2/3", 0.25], ["Ce", "2d", "2/3", "1/3", 0.25], ["Cl", "12i", 0.0092, 0.3667, 0.6347]], "relaxed_in": "r²SCAN+rVV10", "starting_structure": "a calculated one from the Alexandria database"}, "ground_state": {"method": "r²SCAN+rVV10", "program": "dft", "energy_above_hull_meV_per_atom": 28, "magnetic_order": "none"}, "notes_on_the_results": {"notes": ["In 10²¹ V/m², Vzz comes out as −3.14 (asymmetry 0.00) at Ce. That isn't given as a value, since the f shell may be partly filled, and this calculation can't be relied on for which of its orbitals are filled.", "Among the atoms of Cl, Vzz lies along 6 different directions.", "By Löwdin's projections, Cl's p orbital along the axis of Vzz holds 1.87 electrons, and the two across it 1.79 each on average. These counts move charge from anions to cations, so they compare only between sites with like neighbours, and to about 0.03 electron. In our tests an imbalance of under 0.2 electron followed the gradient poorly."]}, "run_times": {"this_property": ["r²SCAN+rVV10 single point with electric field gradients (18 atoms, 75 k-points): 1.9 min on 4 vCPUs (Intel Xeon).", "r²SCAN+rVV10 single point (18 atoms, 75 k-points): 1.8 min on 4 vCPUs (Intel Xeon).", "Together these used 15 vCPU-minutes."]}}